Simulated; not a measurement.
{"formula": "Ni2Sc2O7", "space_group": "Fd-3m", "property": "Seebeck coefficient against doping and temperature", "of": {"carriers": "electrons"}, "method": {"name": "Boltzmann equation at a constant relaxation time, on r²SCAN+U's bands with spin–orbit coupling", "program": "The DFT code and BoltzTraP2 26.3.1", "known_error": "In our only tests with gaps over 1 eV in r²SCAN, on three oxides and TiCoSb, whose gaps reach 2.2 eV, it fell short of all 14 measured coefficients, typically by a third."}, "notes": ["BoltzTraP2 interpolated the bands from 51 k-points that symmetry leaves distinct, and misses further points near the edges by about 2 meV.", "Each mass is that of one parabolic band with as many electrons and the same conductivity or Seebeck coefficient. Those are of the electrons alone, and count the undoped crystal's own among them.", "While one sign of carrier conducts, the coefficient depends on how the relaxation time changes with energy, and not on its length. The second set of values has scattering in proportion to the density of states, which in doped crystals missed measurements by more, nearly always falling short, and sometimes had the wrong sign.", "The highest power factor is sought among the dopings of 10¹⁷ to 10²¹ per cm³ that give the coefficient the carriers' own sign, and leave the Fermi level within 0.5 eV of the gap.", "Doping only moves the Fermi level in the static crystal's bands, which is crude at 10²¹ per cm³. Phonon drag and polarons are left out, and whether the crystal can be so doped or so heated isn't calculated.", "The remaining notes are on the crystal's structure and ground state.", "In a compound of low-spin Fe, Co or Ni without moments, the gap in r²SCAN+U can be too wide as well as too narrow."], "caution": "Some of these results are doubtful; see the notes after them.", "structure": {"origin_choice": 2, "cell": {"a": 9.452}, "sites": [["Ni", "16c", 0, 0, 0], ["Sc", "16d", 0.5, 0.5, 0.5], ["O", "8b", 0.375, 0.375, 0.375], ["O", "48f", 0.3351, 0.125, 0.125]], "relaxed_in": "r²SCAN+U (U = 2.4 eV on Ni)", "starting_structure": "a guess, made by putting other elements into another crystal's structure, and relaxing or resizing it with learned potentials"}, "values": {"net_doping_per_cm3": [1e+18, 1e+19, 1e+20, 1e+21], "seebeck_coefficient_microvolt_per_K": {"300 K": [-552, -355, -169, -49], "600 K": [-643, -445, -252, -94], "900 K": [-402, -493, -308, -135]}, "seebeck_coefficient_with_scattering_by_density_of_states_microvolt_per_K": {"300 K": [-500, -304, -125, -19], "600 K": [-586, -388, -196, -40], "900 K": [-531, -436, -243, -68]}, "conductivity_over_relaxation_time_1e18_per_ohm_m_s": {"300 K": [0.029, 0.29, 2.8, 22], "600 K": [0.026, 0.26, 2.5, 20], "900 K": [0.047, 0.22, 2.1, 18]}, "undoped_seebeck_coefficient_microvolt_per_K": {"600 K": -249, "900 K": -219}, "undoped_seebeck_coefficient_with_scattering_by_density_of_states_microvolt_per_K": {"600 K": -725, "900 K": -501}, "undoped_conductivity_over_relaxation_time_1e18_per_ohm_m_s": {"600 K": 0.00088, "900 K": 0.038}, "undoped_carriers_of_each_sign_per_cm3": {"600 K": 2.2e+16, "900 K": 1.2e+18}, "fermi_level_above_the_conduction_band_bottom_eV": {"300 K": [-0.1, -0.04, 0.03, 0.2], "600 K": [-0.26, -0.14, -0.01, 0.18], "900 K": [-0.4, -0.27, -0.09, 0.15]}, "conductivity_mass_in_electron_masses": {"300 K": [0.96, 0.97, 1.0, 1.3], "600 K": [1.1, 1.1, 1.1, 1.4], "900 K": [1.3, 1.3, 1.3, 1.6]}, "seebeck_mass_in_electron_masses": {"300 K": [1.6, 1.6, 1.6, 1.7], "600 K": [1.6, 1.6, 1.6, 1.7], "900 K": [1.7, 1.7, 1.7, 1.8]}, "highest_power_factor_over_relaxation_time_1e10_W_per_m_K2_s": {"300 K": 8.2, "600 K": 20, "900 K": 33}, "doping_at_that_power_factor_per_cm3": {"300 K": 1e+20, "600 K": 4e+20, "900 K": 7e+20}, "seebeck_coefficient_at_that_power_factor_microvolt_per_K": {"300 K": -144, "600 K": -149, "900 K": -155}, "gap_of_these_bands_eV": 1.0}, "ground_state": {"method": "r²SCAN+U", "program": "dft", "energy_above_hull_meV_per_atom": 43, "magnetic_order": "none"}, "notes_on_the_results": {"notes": ["The undoped crystal's own electrons and holes change the coefficient by 10 μV/K or more up to 10¹⁹ per cm³ at 900 K, and the second set's often at heavier doping and lower temperature too. Those values hang on the gap, and on giving electrons and holes the same relaxation time. HSE06 gives these bands a gap of 1.99 eV.", "The bands have a gap of 1.00 eV, against a gap of 1.01 eV without spin–orbit coupling.", "Within 0.3 eV of their bottom, the conduction bands have minima at Γ (one valley, shared by 2 bands).", "The undoped values hang on the gap, and the coefficient above all on the assumption that electrons and holes have the same relaxation time. At 600 K they hold only for a perfect crystal, since a real one's defects can outnumber so few carriers. At 600 K the coefficient can be tens of μV/K off, since the sums count no state over 18 kT from the Fermi level. At 300 K the gap is too wide for the sums to give them."]}, "run_times": {"this_property": ["r²SCAN+U+SOC single point with band energies, 3 runs (22 atoms, 4×4×4 k-mesh): from 10 s (bands at 7 k-points) to 25 s (bands at 64 k-points) on 16 vCPUs (AMD EPYC), summing to 50 s.", "BoltzTraP2, band interpolation and Boltzmann transport (22 atoms, 15 bands, 51 irreducible k-points): 8 s on 4 vCPUs (AMD EPYC).", "BoltzTraP2, band interpolation and search for valleys (22 atoms, 15 bands, 51 irreducible k-points): 3 s on 4 vCPUs (AMD EPYC).", "Together these used 14 vCPU-minutes."]}}